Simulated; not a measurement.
{"formula": "Bi2TaO5F", "space_group": "Pca2_1", "property": "relaxed structure and formation energy", "method": {"name": "r²SCAN", "program": "dft", "known_error": "On oxides and halides in our tests, it missed measured formation enthalpies by 0.07 eV per atom and volumes by 1% on average. Its competing phases and elements may have used any of our builds. Put on one zero, their energies agreed within 0.13 meV per atom in nine of ten, but about one magnetic run in fifty ended in another state."}, "notes": ["A learned potential took the relaxation's first steps, and DFT finished it. No distortion of lower symmetry was looked for, except any that an order of spins or orbitals brings, so the crystal may be unstable against one.", "The values with spin–orbit coupling rest on a further run, with no atom moved. All the others leave it out. In our tests on four compounds of Pb, formation energies lay 0.12 eV per atom below measured enthalpies on average without the coupling, and 0.03 below with it.", "The hull is built from a list of measured and predicted phases of these elements, in the same method. Most of those were relaxed by a learned potential and then loosely by DFT, which in a few left the potential's cell as it was.", "In our tests the cohesive energies of 22 transition metals missed by 0.4 eV per atom on average, and a compound carries its elements' errors in proportion.", "Without spin–orbit coupling, which lowers free atoms of Tl, Pb, Bi and Po, the cohesive energy is too high.", "A label such as Bi1 counts that element's sites, in the structure's order.", "Our list of phases has no other structure of this formula, so none was compared.", "With spin–orbit coupling a gap in r²SCAN is usually too narrow, so it needn't be nearer the real one than the gap without."], "caution": "Some of these results are doubtful; see the notes after them.", "values": {"formation_energy_eV_per_atom": -2.267, "energy_above_hull_meV_per_atom": 0, "cohesive_energy_eV_per_atom": 5.33, "band_gap_eV": 3.04, "gap_is_direct": true, "least_direct_gap_eV": 3.04, "density_g_per_cm3": 9.47, "volume_Å3_per_atom": 13.6, "magnetic_order": "none", "formation_energy_with_spin_orbit_eV_per_atom": -2.157, "band_gap_with_spin_orbit_eV": 2.48, "least_direct_gap_with_spin_orbit_eV": 2.48, "dimensions_of_bonding": 3, "is_polar": true, "nearest_neighbours_Å": {"Ta–O": 1.87, "Ta–F": 2.17, "Bi–O": 2.19}, "neighbours": {"Bi1": "5 O (4 at 2.26 to 2.34 and 1 at 2.87 Å) and 3 F (1 at 2.55, 1 at 2.79 and 1 at 2.85 Å) [1 more F at 3.07 Å]", "Bi2": "6 O at 2.19 to 2.62 Å", "Ta": "5 O at 1.87 to 1.99 Å and 1 F at 2.17 Å [TaO₅F octahedron, uneven bonds, angles 79 to 99°]", "O1": "1 Ta at 1.87 Å and 2 Bi at 2.44 and 2.62 Å", "O2": "2 Ta at 1.97 and 1.99 Å (145° apart) and 1 Bi at 2.87 Å", "O3": "2 Ta at 1.95 and 1.97 Å (167° apart)", "O4 and O5": "4 Bi at 2.19 to 2.48 Å", "F": "1 Ta at 2.17 Å and 3 Bi (1 at 2.55, 1 at 2.79 and 1 at 2.85 Å)"}, "shortest_distances_of_other_pairs_Å": {"Bi–Bi": 3.64, "Ta–Ta": 3.77, "Bi–Ta": 3.8}, "lowest_mixture_of_other_formulas": [{"formula": "BiTaO4", "space_group": "Pnna", "share_of_atoms": 0.667, "formation_energy_eV_per_atom": -2.427, "structure_is_from": "the Materials Project"}, {"formula": "BiOF", "space_group": "P4/nmm", "share_of_atoms": 0.333, "formation_energy_eV_per_atom": -1.944, "structure_is_from": "the Materials Project"}], "energy_above_that_mixture_meV_per_atom": -1}, "structure": {"cell": {"a": 5.419, "b": 16.656, "c": 5.422}, "sites": [["Bi", "4a", 0.0014, 0.0759, 0], ["Bi", "4a", 0.0253, 0.577, 0.4605], ["Ta", "4a", 0.0077, 0.7506, 0.006], ["O", "4a", 0.0737, 0.6408, 0.0214], ["O", "4a", 0.2186, 0.7833, 0.2896], ["O", "4a", 0.2207, 0.2487, 0.2289], ["O", "4a", 0.2402, 0.5007, 0.7285], ["O", "4a", 0.2487, 0.9964, 0.7543], ["F", "4a", 0.0479, 0.1203, 0.5054]], "relaxed_in": "r²SCAN", "before_relaxation": {"source": "a guess, made by putting other elements into another crystal's structure, and relaxing or resizing it with learned potentials", "space_group": "Pca2_1", "cell": {"a": 5.415, "b": 16.707, "c": 5.427}, "sites": [["Bi", "4a", 0.003, 0.076, 0], ["Bi", "4a", 0.0233, 0.5772, 0.449], ["Ta", "4a", 0.0084, 0.751, 0.0038], ["O", "4a", 0.0783, 0.6418, 0.0155], ["O", "4a", 0.2224, 0.7848, 0.2818], ["O", "4a", 0.223, 0.2496, 0.2275], ["O", "4a", 0.2409, 0.501, 0.7178], ["O", "4a", 0.2489, 0.9965, 0.7523], ["F", "4a", 0.0506, 0.1205, 0.501]]}}, "notes_on_the_results": {"notes": ["Through its 5 O and 3 F, Bi1 shares faces with 2 Bi, edges with 4 Bi and 1 Ta, and corners with 4 Bi and 3 Ta. Through its 6 O, Bi2 shares edges with 6 Bi, and corners with 2 Bi (Bi–O–Bi 114°) and 2 Ta. Through its 5 O and 1 F, Ta shares an edge with 1 Bi, and corners with 5 Bi and 4 Ta (Ta–O–Ta 145 to 167°).", "The formation energy is relative to rhombohedral Bi, bcc Ta, O₂ molecules and F₂ molecules.", "The relaxed crystal is itself among the listed phases, one built by analogy with a form of Bi₂NbO₅F.", "No moments survive from a start with parallel spins.", "The band gap is direct, at Γ.", "Its band edges weren't searched for again with spin–orbit coupling, so its gap with that may be too wide.", "Without spin–orbit coupling, a wide gap in r²SCAN of an oxide of Bi is typically within about 10% of the measured edge of absorption."]}, "run_times": {"relaxation_and_ground_state": ["The learned potential PET-MAD, first guess at the structure, which DFT may not use (36 atoms): 14 s on 4 vCPUs (Intel Xeon).", "r²SCAN single point, 2 runs (36 atoms): 20 s (12 k-points) and 48 s (18 k-points, spin-polarised) on 4 vCPUs (AMD EPYC).", "r²SCAN relaxation, 2 runs (36 atoms): 30 s (18 k-points, 10 steps) and 31 s (100 k-points, 2 steps) on 16 vCPUs (AMD EPYC).", "r²SCAN single point with band energies (36 atoms, 18 k-points, bands at 47 k-points): 27 s on 16 vCPUs (AMD EPYC).", "r²SCAN single point with band energies (36 atoms, 18 k-points, bands at 4 k-points): 32 s on 4 vCPUs (AMD EPYC).", "r²SCAN+SOC single point with band energies (36 atoms, 12 k-points, bands at 14 k-points): 42 s on 16 vCPUs (AMD EPYC).", "Together these used 42 vCPU-minutes."]}}